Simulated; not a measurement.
{"formula": "Sr3Pt4Sb4", "space_group": "Immm", "property": "optical response and colour of a metal", "method": {"name": "r²SCAN+rVV10", "program": "dft", "known_error": "In our tests on 21 metals, its reflectance near 633 nm missed the measured one by 4 percentage points in the median, but by 19 to 28 in copper, TiN and AuAl₂, and in an earlier test by 38 in VN."}, "notes": ["The spectrum is that of independent particles, without local fields or spin–orbit coupling. The free electrons' damping isn't calculated, but taken as 0.1 eV. The transitions between bands are smeared by 0.1 eV, and their lifetimes, which would smooth peaks and dips, are left out.", "A reflectance is a flat surface's at normal incidence, and the colour is that of its mirror reflection in daylight. They and ε are means over polarisations. The film is free-standing and has that mean ε, and the sunlight is AM1.5G. The sphere is far smaller than the wavelength, and a value for a range is a mean over photon energy.", "The lowest plasmon is taken as the first energy at which ε₁ rises through zero with an ε₂ under 2, or under 5 if that zero is sharp. The strongest peak of energy loss can lie far higher. Over 8 eV ε₁ often grazes zero, so the plasmon can be many eV wide, and another zero could have counted. Its energy hasn't been tested against measurement."], "structure": {"cell": {"a": 4.667, "b": 4.672, "c": 25.662}, "sites": [["Sr", "2a", 0, 0, 0], ["Sr", "4j", 0.5, 0, 0.3566], ["Pt", "4i", 0, 0, 0.4475], ["Pt", "4j", 0.5, 0, 0.1989], ["Sb", "4i", 0, 0, 0.25], ["Sb", "4j", 0.5, 0, 0.0957]], "relaxed_in": "r²SCAN+rVV10", "starting_structure": "a calculated one from the Alexandria database"}, "values": {"unscreened_plasma_energy_of_free_electrons_eV": 3.41, "least_unscreened_plasma_energy_over_polarisations_eV": 2.26, "polarisation_of_plasmon_and_onset": "along b", "lowest_plasmon_eV": 12.89, "interband_onset_eV": null, "reflectance_percent": {"450 nm": 40, "550 nm": 47, "633 nm": 53, "650 nm": 54}, "permittivity_at_633_nm": {"ε1": -4.4, "ε2": 13}, "interband_ε2": {"0.5 eV": 40, "0.75 eV": 29, "1 eV": 28, "1.25 eV": 27, "1.5 eV": 21, "2 eV": 12, "3 eV": 8.4, "5 eV": 6.3}, "plasmonic_quality_−ε1/ε2_at_633_nm": 0.34, "colour_CIELAB": {"L*": 74, "a*": 5, "b*": 9, "C*": 10}, "sunlight_absorbed_by_an_opaque_piece_percent": 47, "daylight_through_a_10_nm_film_percent": 43, "width_of_hyperbolic_range_eV": 0.0, "absorption_of_a_small_sphere_in_water_um2_per_um3": {"400 to 700 nm": 23, "700 to 1350 nm": 6.7}, "mean_interband_ε2_from_800_to_2500_nm": 28}, "ground_state": {"method": "r²SCAN+rVV10", "program": "dft", "energy_above_hull_meV_per_atom": 67, "magnetic_order": "none"}, "notes_on_the_results": {"notes": ["The free electrons' plasma energy is 3.41 eV (3.4 along a, 4.3 along b and 2.3 along c). The plasmon is given for light polarised along b, where the crystal conducts best. That polarisation's ε₁ first rises through zero at 0.97 eV, but with an ε₂ of 30 that is too damped to count as a plasmon. The lowest zero that is sharp, or has little loss, is the plasmon at 12.89 eV.", "For light polarised along b, the ε₂ of the transitions between bands is already over 1 at 0.3 eV, the lowest energy that is looked at, so no onset is given. A clear window, in which it stays under 1 just above the plasmon, is looked for only where the plasmon lies under 5 eV.", "At 633 nm, by axis, ε is 0.41 + 9.4i along a, −8.2 + 17i along b and −5.3 + 12i along c. Depending on the polarisation, it reflects 40% along a, 62% along b and 56% along c, a contrast of 22 points.", "The absorption of a small sphere of it in water has no strong, clear peak between 0.5 and 5 eV, but rises to 52 μm² per μm³ by 5 eV. The sphere's plasmon needs ε₁ near −3.5 and a small ε₂.", "From 1.79 eV to 3.70 eV, ε₁ is negative for one polarisation and positive for another, and that is the widest of several such stretches. But to count as hyperbolic it has to be larger in size than ε₂ in both, and no such range is 0.05 eV wide. Within that stretch it comes nearest at 2.40 eV, where ε is 2.9 + 5.0i along a, −4.8 + 8.2i along b and −0.79 + 8.1i along c."]}, "run_times": {"this_property": ["r²SCAN+rVV10 single point with independent-particle optics (11 atoms, 243 k-points, 195 bands, k·p interpolation between the k-points): 86 s on 16 vCPUs (Intel Xeon)."]}}